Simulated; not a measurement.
{"formula": "MnPtGe", "space_group": "Pnma", "property": "electric field gradients and quadrupole couplings", "method": {"name": "r²SCAN", "program": "dft", "known_error": "These runs use the DFT code's usual PAW data, as the ground state did."}, "notes": ["The gradients are for atoms at rest. Vzz is the tensor's principal value of largest size. A coupling is the size of eQVzz/h, for the isotope's tabulated quadrupole moment Q (Stone, IAEA, INDC(NDS)-0833, 2021).", "Spin–orbit coupling is left out, which can move the gradients at and beside Pt. In our tests it moved some heavy elements' by next to nothing, and Bi's in Bi₂Se₃ by over half.", "We haven't compared a gradient at Pt with measurement, so the known error doesn't cover it.", "The gradients are those of the magnetic state, whose order, uneven filling of the orbitals or slight distortion can give a site a gradient or an asymmetry that the structure's symmetry forbids. Where it makes a site's atoms differ, the largest is given. An NQR line leaves out the hyperfine field of that order, which would split it.", "The remaining notes are on the crystal's structure and ground state.", "r²SCAN can give a metal moments that are too large, or that the real one lacks, and can choose the wrong order.", "r²SCAN's large moments on Mn made several metals' volumes over 5% too large in our tests."], "caution": "Some of these results are doubtful; see the notes after them.", "values": {"sites": {"Mn": {"Vzz_1e21_V_per_m2": 2.78, "asymmetry": 0.17, "isotope": "55Mn", "quadrupole_coupling_size_MHz": 22.2, "highest_NQR_line_MHz": 6.61}, "Pt": {"Vzz_1e21_V_per_m2": 13.7, "asymmetry": 0.16, "Vzz_axis": "along a"}, "Ge": {"Vzz_1e21_V_per_m2": 6.02, "asymmetry": 0.91, "isotope": "73Ge", "quadrupole_coupling_size_MHz": 28.5, "highest_NQR_line_MHz": 4.42}}}, "structure": {"cell": {"a": 6.355, "b": 3.871, "c": 7.89}, "sites": [["Mn", "4c", -0.0314, 0.25, 0.1655], ["Pt", "4c", 0.224, 0.25, 0.637], ["Ge", "4c", 0.3307, 0.25, 0.9385]], "relaxed_in": "r²SCAN", "starting_structure": "a calculated one from the Alexandria database"}, "ground_state": {"method": "r²SCAN", "program": "dft", "energy_above_hull_meV_per_atom": 21, "magnetic_order": "antiferromagnetic"}, "notes_on_the_results": {"notes": ["By Löwdin's projections in the DFT code, Pt's d orbitals hold 9.04 electrons, and dxy + dx²−y² − (dxz + dyz)/2 − dz² is −0.05, with z along the axis of Vzz. These counts move charge from anions to cations, so they compare only between sites with like neighbours, and to about 0.03 electron. A positive imbalance makes Vzz more positive, but uneven p orbitals, which aren't counted, often outweigh it.", "The gradient at Pt is what is left of large parts that cancel.", "At Mn and Ge, a coarser mesh of k-points may change the gradient by up to a quarter, or by 0.04 × 10²¹ V/m² where it is small.", "Where the asymmetry is near 1, Vzz's sign and axis say little.", "The remaining notes are on the crystal's structure and ground state.", "The crystal's relaxation moved far from the starting structure.", "In its magnetic order, a distortion shifts atoms by up to 0.02 Å, which is averaged out in the structure that is given."]}, "run_times": {"this_property": ["r²SCAN single point with electric field gradients (24 atoms, 490 k-points, spin-polarised): 2.6 min on 16 vCPUs (Intel Xeon).", "r²SCAN single point with electric field gradients on a coarser k-mesh as a check (24 atoms, 240 k-points, spin-polarised): 2.1 min on 16 vCPUs (Intel Xeon).", "r²SCAN single point (24 atoms, 240 k-points, spin-polarised): 2.5 min on 16 vCPUs (Intel Xeon).", "Together these used 1.9 vCPU-hours."]}}